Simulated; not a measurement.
{"material": "amorphous Ho₀.₇Ge₀.₃O₁.₆₅ on 4H-SiC", "family": "amorphous insulators on GaN and silicon carbide", "design": {"channel": "4H-SiC", "host": "Ho", "guest": "Ge", "share": 0.3, "nitrogen": 0}, "what": "one periodic stack of amorphous Ho₀.₇Ge₀.₃O₁.₆₅ and 4H-SiC(0001), with two interfaces", "formula": "Ho26C120Ge11H24O73Si120", "method": "Quenched from the melt with the learned potential PET-MAD, and partly relaxed in r²SCAN (our DFT code) with the channel's inner planes held. The barriers use this stack's line-up, HSE06 edges for the channel, and dielectric-dependent PBE0 edges for the vibrating glass. The channel is two mirrored halves, whose backs are capped with hydrogen and face each other across a gap.", "check_against_measurements": {"summary": "Barriers for holes were compared with 18 photoemission values from three groups, mostly of simple oxides on GaN. A change of insulator within one group's values was 0.63 eV off, against 1.03 eV for predicting no change, but among the metal oxides alone it was hardly better than predicting no change. Barriers for electrons failed the same check (1.6 eV off, no better than no change), and oxynitrides, the interface's own dipole and the other properties are unchecked.", "properties": {"barrier for holes": {"bar": "missed, with an error in a change of 0.63 eV, where 0.5 was allowed and predicting no change gives 1.03", "least_change_taken_as_resolved": "0.65 eV"}}, "failed": {"barrier for electrons": "an error in a change of 1.63 eV, against a bar of 0.50 and 1.60 for predicting no change"}}, "known_limit": "Against 12 measured cases on GaN and SiC, ten of this method's conduction edges were within about 0.8 eV, as often high as low. MgO's was about 3 eV too low, and that of an oxide of Al and Ti 1.5 eV too high. So a change in the barrier for electrons between insulators was no better than predicting none. Where our DFT code holds a lanthanide's 4f shell in the core, it uses pslibrary's PAW files with an added f projector. That projector was set by agreement with VASP, so a repeat in VASP isn't wholly independent.", "caveats": ["The learned potential treated Ho as Y. DFT has Ho with its 4f shell in the core, so the edges leave out any 4f levels.", "By our own rule, a cell is partly crystallised if its cations' strongest Bragg peak is over half a perfect crystal's. Glassy ones have 0.15 to 0.4 of it, and some lie between.", "The hybrid's gaps of these glasses can miss those of real films by about 2 eV either way. Silica's is 9.9 eV against a measured 8.9 (Afanas'ev and Stesmans, 2000), and MgO's barriers on GaN are 2.3 eV for holes and 0.1 for electrons, against a measured 1.2 and 2.8 (Supardan and colleagues, 2019)."], "quench_ps": 13.8, "partly_crystallised": false, "strongest_bragg_peak_of_the_cations": 0.213, "barriers_ev": {"electrons": null, "holes": null}, "r2scan_gap_at_one_k_point_ev": 0.003, "largest_force_left_ev_angstrom": 0.12, "structure_from_learned_potential": {"lattice_angstrom": [[9.228, 5.328, 0.0], [-9.228, 5.328, 0.0], [0.0, 0.0, 45.758]], "sites_fractional": [["Si", 0.003, 0.4967, 0.5996], ["Si", 0.1648, 0.8355, 0.599], ["Si", 0.9943, 0.9998, 0.5991], ["Si", 0.1681, 0.3334, 0.5984], ["Si", 0.3352, 0.6668, 0.5993], ["Si", 0.3351, 0.1654, 0.6002], ["Si", 0.4975, 0.4972, 0.5982], ["Si", 0.6633, 0.8284, 0.6003], ["Si", 0.4948, 0.9957, 0.599], ["Si", 0.6662, 0.3326, 0.599], ["Si", 0.8336, 0.6691, 0.5989], ["Si", 0.827, 0.1629, 0.5997], ["C", 0.1662, 0.6663, 0.5862], ["C", 0.3311, 0.999, 0.5846], ["C", 0.1669, 0.1659, 0.5859], ["C", 0.3317, 0.4999, 0.5843], ["C", 0.4997, 0.8316, 0.5852], ["C", 0.4994, 0.3314, 0.585], ["C", 0.6653, 0.6652, 0.5849], ["C", 0.8279, 0.9971, 0.5852], ["C", 0.6628, 0.1645, 0.5851], ["C", 0.8367, 0.4999, 0.586], ["C", 0.9994, 0.8354, 0.5848], ["C", 0.9984, 0.3303, 0.5856], ["Si", 0.1664, 0.6665, 0.5444], ["Si", 0.3329, 0.0001, 0.544], ["Si", 0.167, 0.1664, 0.5444], ["Si", 0.333, 0.5002, 0.5438], ["Si", 0.5002, 0.833, 0.5442], ["Si", 0.4997, 0.3325, 0.5441], ["Si", 0.6665, 0.6669, 0.5441], ["Si", 0.8318, 0.999, 0.5443], ["Si", 0.6657, 0.166, 0.5442], ["Si", 0.8342, 0.4999, 0.5444], ["Si", 1.0, 0.834, 0.544], ["Si", 0.9994, 0.3328, 0.5442], ["C", 0.1667, 0.5, 0.5302], ["C", 0.3333, 0.8333, 0.5302], ["C", 0.1667, 1.0, 0.5302], ["C", 0.3333, 0.3333, 0.5302], ["C", 0.5, 0.6667, 0.5302], ["C", 0.5, 0.1667, 0.5302], ["C", 0.6667, 0.5, 0.5302], ["C", 0.8333, 0.8333, 0.5302], ["C", 0.6667, 1.0, 0.5302], ["C", 0.8333, 0.3333, 0.5302], ["C", 0.0, 0.6667, 0.5302], ["C", 0.0, 0.1667, 0.5302], ["Si", 0.1667, 0.5, 0.4888], ["Si", 0.3333, 0.8333, 0.4888], ["Si", 0.1667, 1.0, 0.4888], ["Si", 0.3333, 0.3333, 0.4888], ["Si", 0.5, 0.6667, 0.4888], ["Si", 0.5, 0.1667, 0.4888], ["Si", 0.6667, 0.5, 0.4888], ["Si", 0.8333, 0.8333, 0.4888], ["Si", 0.6667, 1.0, 0.4888], ["Si", 0.8333, 0.3333, 0.4888], ["Si", 0.0, 0.6667, 0.4888], ["Si", 0.0, 0.1667, 0.4888], ["C", 0.1667, 0.6667, 0.4751], ["C", 0.3333, 0.0, 0.4751], ["C", 0.1667, 0.1667, 0.4751], ["C", 0.3333, 0.5, 0.4751], ["C", 0.5, 0.8333, 0.4751], ["C", 0.5, 0.3333, 0.4751], ["C", 0.6667, 0.6667, 0.4751], ["C", 0.8333, 0.0, 0.4751], ["C", 0.6667, 0.1667, 0.4751], ["C", 0.8333, 0.5, 0.4751], ["C", 0.0, 0.8333, 0.4751], ["C", 0.0, 0.3333, 0.4751], ["Si", 0.1667, 0.6667, 0.4338], ["Si", 0.3333, 0.0, 0.4338], ["Si", 0.1667, 0.1667, 0.4338], ["Si", 0.3333, 0.5, 0.4338], ["Si", 0.5, 0.8333, 0.4338], ["Si", 0.5, 0.3333, 0.4338], ["Si", 0.6667, 0.6667, 0.4338], ["Si", 0.8333, 0.0, 0.4338], ["Si", 0.6667, 0.1667, 0.4338], ["Si", 0.8333, 0.5, 0.4338], ["Si", 0.0, 0.8333, 0.4338], ["Si", 0.0, 0.3333, 0.4338], ["C", 1.0, 0.5, 0.4202], ["C", 0.1667, 0.8333, 0.4202], ["C", 0.0, 0.0, 0.4202], ["C", 0.1667, 0.3333, 0.4202], ["C", 0.3333, 0.6667, 0.4202], ["C", 0.3333, 0.1667, 0.4202], ["C", 0.5, 0.5, 0.4202], ["C", 0.6667, 0.8333, 0.4202], ["C", 0.5, 1.0, 0.4202], ["C", 0.6667, 0.3333, 0.4202], ["C", 0.8333, 0.6667, 0.4202], ["C", 0.8333, 0.1667, 0.4202], ["Si", 1.0, 0.5, 0.3788], ["Si", 0.1667, 0.8333, 0.3788], ["Si", 0.0, 0.0, 0.3788], ["Si", 0.1667, 0.3333, 0.3788], ["Si", 0.3333, 0.6667, 0.3788], ["Si", 0.3333, 0.1667, 0.3788], ["Si", 0.5, 0.5, 0.3788], ["Si", 0.6667, 0.8333, 0.3788], ["Si", 0.5, 1.0, 0.3788], ["Si", 0.6667, 0.3333, 0.3788], ["Si", 0.8333, 0.6667, 0.3788], ["Si", 0.8333, 0.1667, 0.3788], ["C", 0.1667, 0.6667, 0.365], ["C", 0.3333, 0.0, 0.365], ["C", 0.1667, 0.1667, 0.365], ["C", 0.3333, 0.5, 0.365], ["C", 0.5, 0.8333, 0.365], ["C", 0.5, 0.3333, 0.365], ["C", 0.6667, 0.6667, 0.365], ["C", 0.8333, 0.0, 0.365], ["C", 0.6667, 0.1667, 0.365], ["C", 0.8333, 0.5, 0.365], ["C", 0.0, 0.8333, 0.365], ["C", 0.0, 0.3333, 0.365], ["H", 0.1667, 0.6667, 0.3416], ["H", 0.3333, 0.0, 0.3416], ["H", 0.1667, 0.1667, 0.3416], ["H", 0.3333, 0.5, 0.3416], ["H", 0.5, 0.8333, 0.3416], ["H", 0.5, 0.3333, 0.3416], ["H", 0.6667, 0.6667, 0.3416], ["H", 0.8333, 0.0, 0.3416], ["H", 0.6667, 0.1667, 0.3416], ["H", 0.8333, 0.5, 0.3416], ["H", 0.0, 0.8333, 0.3416], ["H", 0.0, 0.3333, 0.3416], ["Si", 0.0044, 0.507, 0.0003], ["Si", 0.1772, 0.8375, 0.0003], ["Si", 0.0085, 0.0014, 0.0], ["Si", 0.165, 0.3328, 0.9994], ["Si", 0.3351, 0.6686, 0.999], ["Si", 0.335, 0.1712, 0.9994], ["Si", 0.5033, 0.5057, 0.9997], ["Si", 0.6739, 0.8407, 0.9981], ["Si", 0.5037, 0.0078, 0.9994], ["Si", 0.673, 0.3385, 0.9991], ["Si", 0.8335, 0.6681, 0.9993], ["Si", 0.8367, 0.1725, 0.9997], ["C", 0.1718, 0.6699, 0.0145], ["C", 0.3376, 0.0061, 0.0143], ["C", 0.1695, 0.1697, 0.0142], ["C", 0.3342, 0.5013, 0.0133], ["C", 0.504, 0.8377, 0.0123], ["C", 0.5048, 0.3382, 0.013], ["C", 0.6696, 0.6725, 0.0135], ["C", 0.8391, 0.0047, 0.0131], ["C", 0.6702, 0.1714, 0.0137], ["C", 0.8354, 0.5037, 0.0139], ["C", 0.0041, 0.8325, 0.0134], ["C", 0.0017, 0.3377, 0.0139], ["Si", 0.1677, 0.6671, 0.0551], ["Si", 0.334, 0.0011, 0.0549], ["Si", 0.1671, 0.1672, 0.0549], ["Si", 0.3332, 0.5001, 0.0545], ["Si", 0.5008, 0.834, 0.0541], ["Si", 0.5009, 0.3341, 0.0544], ["Si", 0.6671, 0.6679, 0.0546], ["Si", 0.8341, 0.0007, 0.0544], ["Si", 0.6672, 0.1676, 0.0548], ["Si", 0.8333, 0.5005, 0.0548], ["Si", 0.0007, 0.8329, 0.0546], ["Si", 0.0003, 0.334, 0.0548], ["C", 0.1667, 0.5, 0.0687], ["C", 0.3333, 0.8333, 0.0687], ["C", 0.1667, 1.0, 0.0687], ["C", 0.3333, 0.3333, 0.0687], ["C", 0.5, 0.6667, 0.0687], ["C", 0.5, 0.1667, 0.0687], ["C", 0.6667, 0.5, 0.0687], ["C", 0.8333, 0.8333, 0.0687], ["C", 0.6667, 1.0, 0.0687], ["C", 0.8333, 0.3333, 0.0687], ["C", 0.0, 0.6667, 0.0687], ["C", 0.0, 0.1667, 0.0687], ["Si", 0.1667, 0.5, 0.11], ["Si", 0.3333, 0.8333, 0.11], ["Si", 0.1667, 1.0, 0.11], ["Si", 0.3333, 0.3333, 0.11], ["Si", 0.5, 0.6667, 0.11], ["Si", 0.5, 0.1667, 0.11], ["Si", 0.6667, 0.5, 0.11], ["Si", 0.8333, 0.8333, 0.11], ["Si", 0.6667, 1.0, 0.11], ["Si", 0.8333, 0.3333, 0.11], ["Si", 0.0, 0.6667, 0.11], ["Si", 0.0, 0.1667, 0.11], ["C", 0.1667, 0.6667, 0.1238], ["C", 0.3333, 0.0, 0.1238], ["C", 0.1667, 0.1667, 0.1238], ["C", 0.3333, 0.5, 0.1238], ["C", 0.5, 0.8333, 0.1238], ["C", 0.5, 0.3333, 0.1238], ["C", 0.6667, 0.6667, 0.1238], ["C", 0.8333, 0.0, 0.1238], ["C", 0.6667, 0.1667, 0.1238], ["C", 0.8333, 0.5, 0.1238], ["C", 0.0, 0.8333, 0.1238], ["C", 0.0, 0.3333, 0.1238], ["Si", 0.1667, 0.6667, 0.1651], ["Si", 0.3333, 0.0, 0.1651], ["Si", 0.1667, 0.1667, 0.1651], ["Si", 0.3333, 0.5, 0.1651], ["Si", 0.5, 0.8333, 0.1651], ["Si", 0.5, 0.3333, 0.1651], ["Si", 0.6667, 0.6667, 0.1651], ["Si", 0.8333, 0.0, 0.1651], ["Si", 0.6667, 0.1667, 0.1651], ["Si", 0.8333, 0.5, 0.1651], ["Si", 0.0, 0.8333, 0.1651], ["Si", 0.0, 0.3333, 0.1651], ["C", 1.0, 0.5, 0.1787], ["C", 0.1667, 0.8333, 0.1787], ["C", 0.0, 0.0, 0.1787], ["C", 0.1667, 0.3333, 0.1787], ["C", 0.3333, 0.6667, 0.1787], ["C", 0.3333, 0.1667, 0.1787], ["C", 0.5, 0.5, 0.1787], ["C", 0.6667, 0.8333, 0.1787], ["C", 0.5, 1.0, 0.1787], ["C", 0.6667, 0.3333, 0.1787], ["C", 0.8333, 0.6667, 0.1787], ["C", 0.8333, 0.1667, 0.1787], ["Si", 1.0, 0.5, 0.2201], ["Si", 0.1667, 0.8333, 0.2201], ["Si", 0.0, 0.0, 0.2201], ["Si", 0.1667, 0.3333, 0.2201], ["Si", 0.3333, 0.6667, 0.2201], ["Si", 0.3333, 0.1667, 0.2201], ["Si", 0.5, 0.5, 0.2201], ["Si", 0.6667, 0.8333, 0.2201], ["Si", 0.5, 1.0, 0.2201], ["Si", 0.6667, 0.3333, 0.2201], ["Si", 0.8333, 0.6667, 0.2201], ["Si", 0.8333, 0.1667, 0.2201], ["C", 0.1667, 0.6667, 0.2339], ["C", 0.3333, 0.0, 0.2339], ["C", 0.1667, 0.1667, 0.2339], ["C", 0.3333, 0.5, 0.2339], ["C", 0.5, 0.8333, 0.2339], ["C", 0.5, 0.3333, 0.2339], ["C", 0.6667, 0.6667, 0.2339], ["C", 0.8333, 0.0, 0.2339], ["C", 0.6667, 0.1667, 0.2339], ["C", 0.8333, 0.5, 0.2339], ["C", 0.0, 0.8333, 0.2339], ["C", 0.0, 0.3333, 0.2339], ["H", 0.1667, 0.6667, 0.2573], ["H", 0.3333, 0.0, 0.2573], ["H", 0.1667, 0.1667, 0.2573], ["H", 0.3333, 0.5, 0.2573], ["H", 0.5, 0.8333, 0.2573], ["H", 0.5, 0.3333, 0.2573], ["H", 0.6667, 0.6667, 0.2573], ["H", 0.8333, 0.0, 0.2573], ["H", 0.6667, 0.1667, 0.2573], ["H", 0.8333, 0.5, 0.2573], ["H", 0.0, 0.8333, 0.2573], ["H", 0.0, 0.3333, 0.2573], ["O", 0.5749, 0.9835, 0.6854], ["Ho", 0.9856, 0.6933, 0.7319], ["Ho", 0.3189, 0.4834, 0.936], ["Ho", 0.022, 0.7468, 0.9353], ["Ge", 0.1148, 0.4222, 0.6595], ["Ge", 0.1083, 0.9187, 0.7812], ["O", 0.0206, 0.9961, 0.965], ["Ge", 0.602, 0.5157, 0.7176], ["O", 0.1991, 0.8375, 0.9651], ["O", 0.0113, 0.2778, 0.6838], ["O", 0.09, 0.2481, 0.7406], ["Ho", 0.496, 0.6272, 0.6658], ["Ho", 0.4995, 0.2278, 0.9339], ["O", 0.4735, 0.2767, 0.8548], ["O", 0.2462, 0.0096, 0.8434], ["O", 0.8186, 0.1595, 0.6347], ["O", 0.5101, 0.0673, 0.9065], ["O", 0.9539, 0.2324, 0.9073], ["O", 0.165, 0.8422, 0.6346], ["O", 0.1562, 0.3282, 0.9642], ["Ho", 0.4047, 0.8566, 0.7981], ["O", 0.507, 0.519, 0.9641], ["O", 0.797, 0.4504, 0.8212], ["O", 0.1901, 0.6361, 0.8149], ["O", 0.1284, 0.6104, 0.7482], ["O", 0.0012, 0.5673, 0.9087], ["O", 0.3375, 0.6678, 0.6351], ["O", 0.2037, 0.8811, 0.9036], ["O", 0.0056, 0.3748, 0.8514], ["O", 0.3387, 0.1583, 0.6358], ["Ge", 0.0814, 0.1839, 0.7057], ["O", 0.2441, 0.5501, 0.6846], ["O", 0.6709, 0.3358, 0.6344], ["Ge", 0.0742, 0.3045, 0.8769], ["O", 0.8236, 0.6638, 0.9635], ["O", 0.0148, 0.489, 0.6378], ["Ge", 0.583, 0.4296, 0.8758], ["O", 0.0383, 0.6874, 0.687], ["O", 0.6129, 0.5477, 0.7862], ["O", 0.3324, 0.6661, 0.9634], ["O", 0.5031, 0.021, 0.9641], ["O", 0.6227, 0.5979, 0.8596], ["O", 0.3602, 0.2558, 0.7806], ["Ho", 0.8327, 0.523, 0.6633], ["O", 0.8382, 0.4371, 0.7467], ["Ho", 0.9252, 0.1206, 0.7768], ["Ho", 0.9381, 0.5316, 0.8637], ["O", 0.838, 0.6744, 0.6336], ["O", 0.0968, 0.9353, 0.7425], ["Ho", 0.4413, 0.0322, 0.8614], ["O", 0.5583, 0.1283, 0.7316], ["O", 0.8254, 0.2488, 0.7907], ["O", 0.9425, 0.734, 0.8513], ["O", 0.4844, 0.4946, 0.6328], ["O", 0.5314, 0.8924, 0.7567], ["O", 0.4636, 0.562, 0.721], ["Ge", 0.5486, 0.3652, 0.7776], ["O", 0.4829, 0.7092, 0.9125], ["O", 0.3886, 0.629, 0.7796], ["Ho", 0.5318, 0.1542, 0.6655], ["O", 0.3369, 0.178, 0.9643], ["Ho", 0.8726, 0.3659, 0.9328], ["Ho", 0.8946, 0.0414, 0.9372], ["O", 0.2363, 0.4534, 0.8908], ["Ho", 0.985, 0.4984, 0.7873], ["Ho", 0.3343, 0.1063, 0.7346], ["Ho", 0.0712, 0.9313, 0.8745], ["Ge", 0.7435, 0.2764, 0.7275], ["Ho", 0.7946, 0.0013, 0.6664], ["O", 0.7589, 0.6537, 0.7333], ["O", 0.501, 0.4305, 0.9101], ["Ho", 0.4312, 0.6391, 0.8671], ["O", 0.0023, 0.5195, 0.9652], ["O", 0.6801, 0.8584, 0.7136], ["Ge", 0.6154, 0.9807, 0.7234], ["O", 0.2537, 0.2069, 0.6989], ["O", 0.8868, 0.8493, 0.9122], ["O", 0.0782, 0.0496, 0.798], ["O", 0.9794, 0.7309, 0.7861], ["O", 0.6555, 0.8183, 0.6366], ["O", 0.6838, 0.3396, 0.9629], ["O", 0.7812, 0.8747, 0.7899], ["Ho", 0.2388, 0.4964, 0.7393], ["O", 0.3268, 0.4551, 0.833], ["O", 0.4788, 0.9855, 0.634], ["Ho", 0.7883, 0.6915, 0.8165], ["Ho", 0.381, 0.8587, 0.9319], ["O", 0.9827, 0.0024, 0.6343], ["Ho", 0.6232, 0.7394, 0.7574], ["Ho", 0.1507, 0.0134, 0.6639], ["O", 0.7274, 0.4099, 0.8898], ["Ho", 0.6678, 0.6788, 0.9313], ["O", 0.1198, 0.3825, 0.7857], ["O", 0.5642, 0.0962, 0.8194], ["O", 0.6279, 0.5171, 0.6806], ["Ho", 0.2711, 0.2119, 0.827], ["O", 0.1738, 0.3405, 0.6344], ["O", 0.9735, 0.0094, 0.6928], ["Ge", 0.259, 0.5196, 0.8066], ["O", 0.4401, 0.8259, 0.8465], ["O", 0.7978, 0.14, 0.732], ["O", 0.693, 0.8524, 0.9621], ["O", 0.317, 0.9903, 0.6904], ["Ge", 0.6802, 0.2676, 0.8045], ["O", 0.104, 0.1637, 0.8644], ["O", 0.5386, 0.352, 0.7367], ["Ho", 0.2667, 0.7825, 0.6685], ["O", 0.7411, 0.3184, 0.6909], ["O", 0.2891, 0.9566, 0.7797], ["O", 0.8386, 0.179, 0.964]]}, "structure_after_r2scan": {"lattice_angstrom": [[9.228, 5.328, 0.0], [-9.228, 5.328, 0.0], [0.0, 0.0, 45.758]], "sites_fractional": [["Si", 0.0011, 0.4954, 0.6002], ["Si", 0.1633, 0.8336, 0.5992], ["Si", 0.994, 0.9992, 0.5993], ["Si", 0.1669, 0.3327, 0.5987], ["Si", 0.3342, 0.667, 0.6002], ["Si", 0.3331, 0.1638, 0.6007], ["Si", 0.4969, 0.4977, 0.5988], ["Si", 0.6627, 0.8282, 0.6005], ["Si", 0.4964, 0.9966, 0.5988], ["Si", 0.664, 0.3302, 0.5995], ["Si", 0.8322, 0.6678, 0.5994], ["Si", 0.8282, 0.1635, 0.5997], ["C", 0.1644, 0.6645, 0.5866], ["C", 0.3296, 0.9972, 0.5848], ["C", 0.1655, 0.1649, 0.586], ["C", 0.3301, 0.4992, 0.5848], ["C", 0.4982, 0.8302, 0.5853], ["C", 0.4972, 0.33, 0.5855], ["C", 0.664, 0.664, 0.5851], ["C", 0.827, 0.996, 0.5853], ["C", 0.6629, 0.1639, 0.5849], ["C", 0.834, 0.4975, 0.5865], ["C", 0.9975, 0.8334, 0.585], ["C", 0.9977, 0.33, 0.5856], ["Si", 0.1666, 0.6664, 0.5446], ["Si", 0.3331, 0.0002, 0.5441], ["Si", 0.1673, 0.1667, 0.5445], ["Si", 0.3333, 0.5006, 0.544], ["Si", 0.5003, 0.833, 0.5443], ["Si", 0.4996, 0.3327, 0.5444], ["Si", 0.6667, 0.6671, 0.5442], ["Si", 0.8319, 0.9992, 0.5443], ["Si", 0.6663, 0.1665, 0.5441], ["Si", 0.8342, 0.4999, 0.5446], ["Si", 0.0, 0.834, 0.5442], ["Si", 0.9998, 0.3332, 0.5443], ["C", 0.1667, 0.5, 0.5302], ["C", 0.3333, 0.8333, 0.5302], ["C", 0.1667, 1.0, 0.5302], ["C", 0.3333, 0.3333, 0.5302], ["C", 0.5, 0.6667, 0.5302], ["C", 0.5, 0.1667, 0.5302], ["C", 0.6667, 0.5, 0.5302], ["C", 0.8333, 0.8333, 0.5302], ["C", 0.6667, 1.0, 0.5302], ["C", 0.8333, 0.3333, 0.5302], ["C", 0.0, 0.6667, 0.5302], ["C", 0.0, 0.1667, 0.5302], ["Si", 0.1667, 0.5, 0.4888], ["Si", 0.3333, 0.8333, 0.4888], ["Si", 0.1667, 1.0, 0.4888], ["Si", 0.3333, 0.3333, 0.4888], ["Si", 0.5, 0.6667, 0.4888], ["Si", 0.5, 0.1667, 0.4888], ["Si", 0.6667, 0.5, 0.4888], ["Si", 0.8333, 0.8333, 0.4888], ["Si", 0.6667, 1.0, 0.4888], ["Si", 0.8333, 0.3333, 0.4888], ["Si", 0.0, 0.6667, 0.4888], ["Si", 0.0, 0.1667, 0.4888], ["C", 0.1667, 0.6667, 0.4751], ["C", 0.3333, 0.0, 0.4751], ["C", 0.1667, 0.1667, 0.4751], ["C", 0.3333, 0.5, 0.4751], ["C", 0.5, 0.8333, 0.4751], ["C", 0.5, 0.3333, 0.4751], ["C", 0.6667, 0.6667, 0.4751], ["C", 0.8333, 0.0, 0.4751], ["C", 0.6667, 0.1667, 0.4751], ["C", 0.8333, 0.5, 0.4751], ["C", 0.0, 0.8333, 0.4751], ["C", 0.0, 0.3333, 0.4751], ["Si", 0.1667, 0.6667, 0.4338], ["Si", 0.3333, 0.0, 0.4338], ["Si", 0.1667, 0.1667, 0.4338], ["Si", 0.3333, 0.5, 0.4338], ["Si", 0.5, 0.8333, 0.4338], ["Si", 0.5, 0.3333, 0.4338], ["Si", 0.6667, 0.6667, 0.4338], ["Si", 0.8333, 0.0, 0.4338], ["Si", 0.6667, 0.1667, 0.4338], ["Si", 0.8333, 0.5, 0.4338], ["Si", 0.0, 0.8333, 0.4338], ["Si", 0.0, 0.3333, 0.4338], ["C", 1.0, 0.5, 0.4202], ["C", 0.1667, 0.8333, 0.4202], ["C", 0.0, 0.0, 0.4202], ["C", 0.1667, 0.3333, 0.4202], ["C", 0.3333, 0.6667, 0.4202], ["C", 0.3333, 0.1667, 0.4202], ["C", 0.5, 0.5, 0.4202], ["C", 0.6667, 0.8333, 0.4202], ["C", 0.5, 1.0, 0.4202], ["C", 0.6667, 0.3333, 0.4202], ["C", 0.8333, 0.6667, 0.4202], ["C", 0.8333, 0.1667, 0.4202], ["Si", 1.0, 0.5, 0.3788], ["Si", 0.1667, 0.8333, 0.3788], ["Si", 0.0, 0.0, 0.3788], ["Si", 0.1667, 0.3333, 0.3788], ["Si", 0.3333, 0.6667, 0.3788], ["Si", 0.3333, 0.1667, 0.3788], ["Si", 0.5, 0.5, 0.3788], ["Si", 0.6667, 0.8333, 0.3788], ["Si", 0.5, 1.0, 0.3788], ["Si", 0.6667, 0.3333, 0.3788], ["Si", 0.8333, 0.6667, 0.3788], ["Si", 0.8333, 0.1667, 0.3788], ["C", 0.1667, 0.6667, 0.365], ["C", 0.3333, 0.0, 0.365], ["C", 0.1667, 0.1667, 0.365], ["C", 0.3333, 0.5, 0.365], ["C", 0.5, 0.8333, 0.365], ["C", 0.5, 0.3333, 0.365], ["C", 0.6667, 0.6667, 0.365], ["C", 0.8333, 0.0, 0.365], ["C", 0.6667, 0.1667, 0.365], ["C", 0.8333, 0.5, 0.365], ["C", 0.0, 0.8333, 0.365], ["C", 0.0, 0.3333, 0.365], ["H", 0.1667, 0.6667, 0.3416], ["H", 0.3333, 0.0, 0.3416], ["H", 0.1667, 0.1667, 0.3416], ["H", 0.3333, 0.5, 0.3416], ["H", 0.5, 0.8333, 0.3416], ["H", 0.5, 0.3333, 0.3416], ["H", 0.6667, 0.6667, 0.3416], ["H", 0.8333, 0.0, 0.3416], ["H", 0.6667, 0.1667, 0.3416], ["H", 0.8333, 0.5, 0.3416], ["H", 0.0, 0.8333, 0.3416], ["H", 0.0, 0.3333, 0.3416], ["Si", 0.0036, 0.5054, 0.0001], ["Si", 0.1754, 0.836, 0.9997], ["Si", 0.0077, 0.0012, 0.9997], ["Si", 0.165, 0.3327, 0.9993], ["Si", 0.3344, 0.6669, 0.9987], ["Si", 0.3349, 0.1705, 0.9989], ["Si", 0.5026, 0.5044, 0.9997], ["Si", 0.6728, 0.8385, 0.9979], ["Si", 0.5024, 0.0056, 0.9989], ["Si", 0.6719, 0.3362, 0.9988], ["Si", 0.8325, 0.6666, 0.9992], ["Si", 0.836, 0.1697, 0.9997], ["C", 0.1703, 0.668, 0.0143], ["C", 0.3356, 0.0036, 0.0139], ["C", 0.1687, 0.1682, 0.014], ["C", 0.3331, 0.4997, 0.0134], ["C", 0.5025, 0.8355, 0.0121], ["C", 0.5036, 0.3363, 0.0128], ["C", 0.6682, 0.6703, 0.0135], ["C", 0.8372, 0.002, 0.0131], ["C", 0.6684, 0.1685, 0.0135], ["C", 0.8337, 0.5014, 0.0138], ["C", 0.0027, 0.8311, 0.0131], ["C", 0.0002, 0.3356, 0.0139], ["Si", 0.1678, 0.6672, 0.0549], ["Si", 0.334, 0.0011, 0.0547], ["Si", 0.1676, 0.1675, 0.0548], ["Si", 0.3335, 0.5003, 0.0545], ["Si", 0.501, 0.834, 0.054], ["Si", 0.5012, 0.3342, 0.0543], ["Si", 0.6674, 0.668, 0.0546], ["Si", 0.8342, 0.0006, 0.0544], ["Si", 0.6672, 0.1674, 0.0546], ["Si", 0.8334, 0.5004, 0.0547], ["Si", 0.0009, 0.833, 0.0544], ["Si", 0.0004, 0.3341, 0.0547], ["C", 0.1667, 0.5, 0.0687], ["C", 0.3333, 0.8333, 0.0687], ["C", 0.1667, 1.0, 0.0687], ["C", 0.3333, 0.3333, 0.0687], ["C", 0.5, 0.6667, 0.0687], ["C", 0.5, 0.1667, 0.0687], ["C", 0.6667, 0.5, 0.0687], ["C", 0.8333, 0.8333, 0.0687], ["C", 0.6667, 1.0, 0.0687], ["C", 0.8333, 0.3333, 0.0687], ["C", 0.0, 0.6667, 0.0687], ["C", 0.0, 0.1667, 0.0687], ["Si", 0.1667, 0.5, 0.11], ["Si", 0.3333, 0.8333, 0.11], ["Si", 0.1667, 1.0, 0.11], ["Si", 0.3333, 0.3333, 0.11], ["Si", 0.5, 0.6667, 0.11], ["Si", 0.5, 0.1667, 0.11], ["Si", 0.6667, 0.5, 0.11], ["Si", 0.8333, 0.8333, 0.11], ["Si", 0.6667, 1.0, 0.11], ["Si", 0.8333, 0.3333, 0.11], ["Si", 0.0, 0.6667, 0.11], ["Si", 0.0, 0.1667, 0.11], ["C", 0.1667, 0.6667, 0.1238], ["C", 0.3333, 0.0, 0.1238], ["C", 0.1667, 0.1667, 0.1238], ["C", 0.3333, 0.5, 0.1238], ["C", 0.5, 0.8333, 0.1238], ["C", 0.5, 0.3333, 0.1238], ["C", 0.6667, 0.6667, 0.1238], ["C", 0.8333, 0.0, 0.1238], ["C", 0.6667, 0.1667, 0.1238], ["C", 0.8333, 0.5, 0.1238], ["C", 0.0, 0.8333, 0.1238], ["C", 0.0, 0.3333, 0.1238], ["Si", 0.1667, 0.6667, 0.1651], ["Si", 0.3333, 0.0, 0.1651], ["Si", 0.1667, 0.1667, 0.1651], ["Si", 0.3333, 0.5, 0.1651], ["Si", 0.5, 0.8333, 0.1651], ["Si", 0.5, 0.3333, 0.1651], ["Si", 0.6667, 0.6667, 0.1651], ["Si", 0.8333, 0.0, 0.1651], ["Si", 0.6667, 0.1667, 0.1651], ["Si", 0.8333, 0.5, 0.1651], ["Si", 0.0, 0.8333, 0.1651], ["Si", 0.0, 0.3333, 0.1651], ["C", 1.0, 0.5, 0.1787], ["C", 0.1667, 0.8333, 0.1787], ["C", 0.0, 0.0, 0.1787], ["C", 0.1667, 0.3333, 0.1787], ["C", 0.3333, 0.6667, 0.1787], ["C", 0.3333, 0.1667, 0.1787], ["C", 0.5, 0.5, 0.1787], ["C", 0.6667, 0.8333, 0.1787], ["C", 0.5, 1.0, 0.1787], ["C", 0.6667, 0.3333, 0.1787], ["C", 0.8333, 0.6667, 0.1787], ["C", 0.8333, 0.1667, 0.1787], ["Si", 1.0, 0.5, 0.2201], ["Si", 0.1667, 0.8333, 0.2201], ["Si", 0.0, 0.0, 0.2201], ["Si", 0.1667, 0.3333, 0.2201], ["Si", 0.3333, 0.6667, 0.2201], ["Si", 0.3333, 0.1667, 0.2201], ["Si", 0.5, 0.5, 0.2201], ["Si", 0.6667, 0.8333, 0.2201], ["Si", 0.5, 1.0, 0.2201], ["Si", 0.6667, 0.3333, 0.2201], ["Si", 0.8333, 0.6667, 0.2201], ["Si", 0.8333, 0.1667, 0.2201], ["C", 0.1667, 0.6667, 0.2339], ["C", 0.3333, 0.0, 0.2339], ["C", 0.1667, 0.1667, 0.2339], ["C", 0.3333, 0.5, 0.2339], ["C", 0.5, 0.8333, 0.2339], ["C", 0.5, 0.3333, 0.2339], ["C", 0.6667, 0.6667, 0.2339], ["C", 0.8333, 0.0, 0.2339], ["C", 0.6667, 0.1667, 0.2339], ["C", 0.8333, 0.5, 0.2339], ["C", 0.0, 0.8333, 0.2339], ["C", 0.0, 0.3333, 0.2339], ["H", 0.1667, 0.6667, 0.2573], ["H", 0.3333, 0.0, 0.2573], ["H", 0.1667, 0.1667, 0.2573], ["H", 0.3333, 0.5, 0.2573], ["H", 0.5, 0.8333, 0.2573], ["H", 0.5, 0.3333, 0.2573], ["H", 0.6667, 0.6667, 0.2573], ["H", 0.8333, 0.0, 0.2573], ["H", 0.6667, 0.1667, 0.2573], ["H", 0.8333, 0.5, 0.2573], ["H", 0.0, 0.8333, 0.2573], ["H", 0.0, 0.3333, 0.2573], ["O", 0.5877, 0.9929, 0.6854], ["Ho", 0.9625, 0.6732, 0.733], ["Ho", 0.318, 0.4779, 0.9358], ["Ho", 0.0142, 0.7366, 0.9348], ["Ge", 0.0987, 0.4056, 0.6601], ["Ge", 0.0908, 0.901, 0.7815], ["O", 0.0171, 0.9966, 0.9647], ["Ge", 0.5811, 0.4985, 0.7181], ["O", 0.1933, 0.8325, 0.9644], ["O", 0.9993, 0.2573, 0.684], ["O", 0.0738, 0.2285, 0.7413], ["Ho", 0.4929, 0.6306, 0.6661], ["Ho", 0.4989, 0.2204, 0.9335], ["O", 0.4485, 0.2568, 0.8562], ["O", 0.2264, 0.9912, 0.8428], ["O", 0.8239, 0.162, 0.6347], ["O", 0.4951, 0.0538, 0.9062], ["O", 0.945, 0.2228, 0.908], ["O", 0.1585, 0.8362, 0.635], ["O", 0.1559, 0.3288, 0.9642], ["Ho", 0.3866, 0.8392, 0.7982], ["O", 0.5049, 0.5173, 0.9642], ["O", 0.7776, 0.4319, 0.8214], ["O", 0.1743, 0.6219, 0.8139], ["O", 0.1056, 0.5889, 0.7483], ["O", 0.982, 0.5549, 0.9086], ["O", 0.3353, 0.6685, 0.6361], ["O", 0.1924, 0.8683, 0.9025], ["O", 0.9923, 0.3645, 0.8527], ["O", 0.332, 0.1513, 0.6364], ["Ge", 0.068, 0.1631, 0.7067], ["O", 0.2233, 0.5353, 0.6853], ["O", 0.6628, 0.3261, 0.6349], ["Ge", 0.0637, 0.2932, 0.8772], ["O", 0.8205, 0.6605, 0.9635], ["O", 0.0097, 0.4862, 0.6385], ["Ge", 0.5628, 0.4128, 0.8759], ["O", 0.0136, 0.6669, 0.6881], ["O", 0.5934, 0.5288, 0.7867], ["O", 0.3306, 0.6619, 0.9631], ["O", 0.4985, 0.0154, 0.9636], ["O", 0.6029, 0.5789, 0.8588], ["O", 0.3437, 0.2346, 0.7818], ["Ho", 0.8128, 0.5107, 0.6638], ["O", 0.8158, 0.4186, 0.7488], ["Ho", 0.9077, 0.1038, 0.7771], ["Ho", 0.9131, 0.512, 0.8642], ["O", 0.834, 0.6691, 0.6342], ["O", 0.0792, 0.9146, 0.7426], ["Ho", 0.4177, 0.0108, 0.8619], ["O", 0.5429, 0.1122, 0.7323], ["O", 0.8087, 0.2307, 0.792], ["O", 0.9229, 0.7154, 0.8516], ["O", 0.4838, 0.498, 0.6334], ["O", 0.5166, 0.8772, 0.7571], ["O", 0.4426, 0.5442, 0.7217], ["Ge", 0.5305, 0.3473, 0.7776], ["O", 0.4769, 0.6984, 0.912], ["O", 0.3705, 0.6117, 0.7793], ["Ho", 0.5214, 0.1419, 0.666], ["O", 0.3378, 0.1764, 0.9638], ["Ho", 0.8716, 0.358, 0.9338], ["Ho", 0.8857, 0.0297, 0.9367], ["O", 0.2267, 0.4416, 0.8914], ["Ho", 0.9677, 0.4805, 0.7879], ["Ho", 0.3183, 0.0826, 0.7348], ["Ho", 0.0542, 0.9132, 0.874], ["Ge", 0.7274, 0.2611, 0.7283], ["Ho", 0.7915, 0.0007, 0.6659], ["O", 0.7381, 0.6346, 0.7345], ["O", 0.4903, 0.4202, 0.911], ["Ho", 0.4167, 0.6246, 0.867], ["O", 0.0004, 0.5163, 0.965], ["O", 0.656, 0.8353, 0.7135], ["Ge", 0.6041, 0.9663, 0.7237], ["O", 0.2402, 0.1849, 0.7], ["O", 0.8794, 0.8378, 0.9124], ["O", 0.0605, 0.0322, 0.7983], ["O", 0.9613, 0.7126, 0.7867], ["O", 0.654, 0.8176, 0.6367], ["O", 0.6816, 0.3335, 0.9625], ["O", 0.7632, 0.8554, 0.7899], ["Ho", 0.2186, 0.4774, 0.7399], ["O", 0.3075, 0.4386, 0.8334], ["O", 0.4857, 0.9899, 0.6337], ["Ho", 0.7713, 0.6742, 0.8161], ["Ho", 0.3729, 0.8517, 0.932], ["O", 0.9823, 0.0002, 0.6344], ["Ho", 0.6021, 0.7207, 0.7577], ["Ho", 0.1448, 0.005, 0.6638], ["O", 0.7066, 0.3903, 0.8894], ["Ho", 0.6616, 0.6708, 0.9312], ["O", 0.1013, 0.3659, 0.7858], ["O", 0.5428, 0.0812, 0.8202], ["O", 0.6148, 0.5097, 0.6813], ["Ho", 0.2531, 0.1947, 0.8274], ["O", 0.1692, 0.3367, 0.6347], ["O", 0.9595, 0.991, 0.6928], ["Ge", 0.2417, 0.5035, 0.8066], ["O", 0.4212, 0.8095, 0.8466], ["O", 0.7841, 0.1253, 0.7336], ["O", 0.6901, 0.8462, 0.9618], ["O", 0.3029, 0.9669, 0.6907], ["Ge", 0.6624, 0.2502, 0.8048], ["O", 0.0898, 0.1494, 0.8649], ["O", 0.5169, 0.3334, 0.7371], ["Ho", 0.2312, 0.7532, 0.6695], ["O", 0.728, 0.3103, 0.6921], ["O", 0.271, 0.9364, 0.7794], ["O", 0.837, 0.1714, 0.9641]]}, "definitions": "The barrier for holes is the channel's valence edge less the insulator's, and that for electrons is the insulator's conduction edge less the channel's. By our own rule, the glass's valence edge passes over one filled level for every 20 anions, which in oxides usually puts it 0.2 to 0.7 eV under the highest, and with nitrogen can put it further. Its conduction edge passes over up to as many empty levels that are spread over fewer than ten atoms.", "notes_on_the_results": {"why_null": "Most of this design's stacks have no gap, so charge can cross their interfaces and pin the line-up. The mean barriers are left null, as are those of each stack with no gap."}, "run_times": ["r²SCAN and HSE06 on the channel's crystal in our DFT code (8 atoms): 8 s on 16 vCPUs (Intel Xeon).", "melt, quench and vibrations of the glass with PET-MAD, 6 runs (106 atoms): 1,699 to 2,194 s each on 4 vCPUs (AMD EPYC).", "r²SCAN relaxation of the glass in our DFT code, 6 runs (106 atoms): 118 to 407 s each on 16 vCPUs (AMD EPYC, Intel Xeon).", "levels of the glass in our DFT code, once with HSE06 and twice with dielectric-dependent PBE0, 6 runs (106 atoms): 286 to 583 s each on 16 vCPUs (AMD EPYC, Intel Xeon).", "melt and quench of the insulator on the channel with PET-MAD, 10 runs (278 atoms): 779 to 1,866 s each on 16 vCPUs (AMD EPYC, Intel Xeon).", "r²SCAN relaxation of the stack in our DFT code, 10 runs (374 atoms): 224 to 546 s each on 16 vCPUs (AMD EPYC, Intel Xeon)."]}